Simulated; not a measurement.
{"formula": "CaNiZn", "space_group": "C2/m", "property": "plasma frequency and Fermi velocity", "method": {"name": "r²SCAN", "program": "The DFT code and BoltzTraP2 26.3.1", "known_error": "In our tests on 28 metals, its plasma frequencies missed the measured ones by 13% in the median and were mostly too high, most of all in the magnets Fe and FeSn, at 1.7 and 2.6 times the measured."}, "notes": ["BoltzTraP2 interpolated the bands from 1429 irreducible k-points. The sums over the Fermi surface are at 300 K, without spin–orbit coupling. The plasma frequency is Drude's, unscreened. All electrons are taken to have one mean free path λ, which isn't calculated. Correlations that make electrons heavier are left out."], "structure": {"cell": {"a": 11.184, "b": 4.07, "c": 5.332, "beta": 106.69}, "sites": [["Ca", "4i", 0.1158, 0, 0.3028], ["Ni", "4i", 0.2169, 0, 0.8841], ["Zn", "4i", 0.3985, 0, 0.2662]], "relaxed_in": "r²SCAN", "starting_structure": "a calculated one from the Alexandria database"}, "values": {"plasma_frequency_eV": 4.57, "rms_fermi_velocity_1e5_m_per_s": 5.42, "resistivity_times_mean_free_path_1e-16_ohm_m2": 13.5, "lowest_plasma_frequency_eV": 3.07, "highest_plasma_frequency_eV": 5.34, "resistivity_times_mean_free_path_along_best_axis_1e-16_ohm_m2": 9.92, "resistivity_times_mean_free_path_along_worst_axis_1e-16_ohm_m2": 28.6}, "ground_state": {"method": "r²SCAN", "program": "dft", "energy_above_hull_meV_per_atom": 16, "magnetic_order": "none"}, "notes_on_the_results": {"notes": ["The plasma frequency is 5.34 eV along b, 4.97 at 29° from [101] and 3.07 at 11° from [10−1], with a root mean square of 4.57. On their own k-mesh, these sums have 0.53 states per eV and atom at the Fermi level.", "The resistivity times λ is 9.92 × 10⁻¹⁶ Ω m² along b, 11.7 at 29° from [101] and 28.6 at 11° from [10−1], with a harmonic mean of 13.5."]}, "run_times": {"this_property": ["r²SCAN single point with band energies, 5 runs (6 atoms, 420 k-points): from 7 s (bands at 320 k-points) to 15 s (bands at 1,429 k-points) on 16 vCPUs, summing to 56 s.", "BoltzTraP2, band interpolation and Boltzmann transport, 3 runs (6 atoms, 4 bands): from 6 s (195 irreducible k-points) to 13 s (1,429 irreducible k-points) on 4 vCPUs (Intel Xeon), summing to 26 s.", "Together these used 17 vCPU-minutes."]}}